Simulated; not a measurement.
{"formula": "BP", "space_group": "F-43m", "property": "the optical frequencies, with the atoms that move in each", "method": {"name": "lattice dynamics at Γ, starting from the crystal as relaxed in vdW-DF2", "program": "VASP 6.6.1", "run_in": "vdW-DF2", "as_run": ["VASP calculated the vibrations at Γ from displacements in vdW-DF2, for the relaxed crystal."], "in_general": "The harmonic frequencies at the zone centre of the primitive cell are calculated in the ground state's own method and magnetic order, for a metal or an insulator. They leave out the longitudinal shift, anharmonicity and the rest of the zone, so they can't show that a crystal is stable. Against 15 or more crystals' measurements, r²SCAN's and HSE06's highest frequency was typically 2 or 3% off, more if soft. Our DFT code gives the force constants, or VASP the forces on displaced atoms, from which our own scripts take them. The scripts impose the crystal's symmetry and the acoustic sum rule, and find the modes."}, "notes": ["VASP calculated the vibrations at Γ from displacements in vdW-DF2, for the relaxed crystal."], "structure": {"cell": {"a": 4.607}, "sites": [["B", "4a", 0, 0, 0], ["P", "4c", 0.25, 0.25, 0.25]], "relaxed_in": "vdW-DF2", "starting_structure": "a measured one from the Crystallography Open Database"}, "values": {"lowest_optical_vibration_at_Γ_in_cm⁻¹": 772, "highest_vibration_at_Γ_without_the_longitudinal_shift_in_cm⁻¹": 772}, "notes_on_the_results": {"notes": ["Optical vibrations at Γ in cm⁻¹: 772 (×3). Its kinetic energy is 74% B and 26% P. In a polar crystal these are the transverse frequencies.", "Each element's frequency in cm⁻¹, if one of its atoms moved in every primitive cell, all in step, with the other atoms held, as a root mean square over sites and directions: B 664 and P 392. That leaves out the forces between an atom and its own copies, the nearest 3.3 Å away, so an atom that moved alone could be far faster. The root mean square of all the frequencies at Γ, with the three acoustic ones as zero, is 546 cm⁻¹."]}, "run_times": {"this_calculation": ["VASP, vdW-DF2 forces in one displaced cell for Γ phonons, 2 runs (2 atoms, 7×7×7 k-mesh): 9 to 14 s each on 16 vCPUs (AMD EPYC)."]}}